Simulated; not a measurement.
{"formula": "Ni2MnSb", "space_group": "Fm-3m", "property": "surface energy and work function", "of": {"face": "(1 0 0)", "termination": "half a plane of MnSb, with 2 Ni at 1.51 Å beneath it as cut"}, "method": {"name": "r²SCAN on a slab", "program": "dft", "known_error": "In our r²SCAN tests on four faces of Fe and Ni, work functions were 0.25 to 1.0 eV too low, and Fe's mean surface energy matched measurement; other magnets' are untested."}, "notes": ["The slab was started in the crystal's magnetic order, and no other was tried at the face.", "The surface stress is rough: in our test on one face of a metal, it went from 0.8 to 1.9 N/m with the mesh and the thickness.", "The moments are sizes, for each element's outermost atoms, however deep those lie. Each is within a sphere whose radius is about 0.4 of its atom's shortest bond, so a change in that bond at the face changes the value by that alone.", "The cut leaves half of one plane on each side, and a face that ends in a whole plane can have very different values.", "The cut breaks 22.0 Mn–Sb (3.01 Å), 22.0 Ni–Mn (2.61 Å), 22.0 Ni–Sb (2.61 Å) and 11.0 Ni–Ni (3.01 Å) bonds per nm², for the two new faces together.", "The slab is bare and stoichiometric. A learned potential (PET-OMat) chose its cut and starting positions, from which r²SCAN relaxed it. A reconstruction may have been missed, and no other thickness was tried.", "The values leave out spin–orbit coupling.", "The remaining notes are on the crystal's structure and ground state.", "r²SCAN can give a metal moments that are too large, or that the real one lacks, and can choose the wrong order."], "values": {"surface_energy_J_per_m2": 1.42, "work_function_eV": 4.23, "tensile_surface_stress_averaged_over_directions_N_per_m": 0.5, "outer_atoms_move_out_from_slab_middle_A": {"Sb": -0.08, "Mn": -0.2}, "moment_within_spheres_of_topmost_atoms_μB": {"Mn": 4.04}, "their_moment_within_spheres_in_the_crystal_μB": {"Mn": 3.86}}, "structure": {"cell": {"a": 6.029}, "sites": [["Ni", "8c", 0.25, 0.25, 0.25], ["Mn", "4a", 0, 0, 0], ["Sb", "4b", 0.5, 0.5, 0.5]], "relaxed_in": "r²SCAN", "starting_structure": "a measured one from the Crystallography Open Database", "slab": {"atoms": 32, "thickness_A": 12.1, "surface_cell": {"a": 4.26, "b": 8.53, "gamma": 90.0}}}, "ground_state": {"method": "r²SCAN", "program": "dft", "energy_above_hull_meV_per_atom": 109, "magnetic_order": "ferromagnetic"}, "notes_on_the_results": {"notes": ["Another cut of this face gives 1.41 J/m², as the mean of its two sides.", "Another cut of this face gives 1.46 J/m²."]}, "run_times": {"this_property": ["The learned potential PET-OMat, first guess at the structure, which DFT may not use (4 atoms): 7 s on 4 vCPUs (Intel Xeon).", "The learned potential PET-OMat, screening and relaxations of candidate slabs, 3 runs (at most 96 atoms): from 24 s (1 face) to 72 s (8 faces) on 16 vCPUs, summing to 2.3 min.", "r²SCAN relaxation in a fixed cell (20 atoms, 54 k-points, spin-polarised, cell with vacuum, 4 steps): 3.8 min on 4 vCPUs (Intel Xeon Platinum 8259CL).", "r²SCAN single point, 3 runs (spin-polarised): from 84 s (4 atoms, 3,627 k-points) to 2.7 min (20 atoms, 117 k-points, cell with vacuum) on 4 vCPUs, summing to 6.5 min.", "r²SCAN relaxation in a fixed cell, 5 runs (spin-polarised, cell with vacuum): from 26 s (12 atoms, 81 k-points, 5 steps) to 2.1 min (32 atoms, 45 k-points, 4 steps) on 16 vCPUs (AMD EPYC), summing to 5.4 min.", "r²SCAN single point, 6 runs (spin-polarised): from 18 s (12 atoms, 169 k-points, cell with vacuum) to 98 s (32 atoms, 91 k-points, cell with vacuum) on 16 vCPUs (AMD EPYC), summing to 6.2 min.", "r²SCAN single point, 2 runs (4 atoms, spin-polarised): 30 s (3,211 k-points) and 38 s (3,718 k-points) on 4 vCPUs (AMD EPYC).", "Together these used 4.5 vCPU-hours.", "These runs were for 6 cuts of its faces together."]}}